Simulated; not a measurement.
{"formula": "Pd", "space_group": "P6_3/mmc", "property": "band gap", "method": {"name": "HSE06, without phonons or spin–orbit coupling", "program": "dft", "known_error": "In our tests HSE06 closed several narrow gaps, of up to 0.3 eV, and an optical one of 0.75 eV. A zero can also be false where the real crystal has a lower symmetry."}, "caution": "The crystal's structure or ground state is in some doubt; see the notes after the results.", "structure": {"cell": {"a": 2.749, "c": 4.594}, "sites": [["Pd", "2c", "1/3", "2/3", 0.25]], "relaxed_in": "r²SCAN", "starting_structure": "a calculated one from the Alexandria database"}, "values": {"band_gap_eV": 0.0}, "measured": ["Measured on Pd (phase not stated): band gap 0 eV (a metal, no gap).", "Measured on Pd (Fm-3m): band gap 0 eV (a metal, no gap)."], "ground_state": {"method": "r²SCAN", "program": "dft", "energy_above_hull_meV_per_atom": 33, "band_gap_eV": 0.0, "magnetic_order": "ferromagnetic"}, "notes_on_the_results": {"notes": ["Neither spin has a gap at the Fermi level in HSE06.", "The remaining notes are on the crystal's structure and ground state.", "Another structure of this formula, a measured one (COD 9008478) in space group Fm-3m, lies 33 meV per atom below the crystal.", "DFT often gives a metal weak moments that the real one lacks, so this one's may not be real."]}, "run_times": {"this_property": ["HSE06 single point with band energies (2 atoms, 600 k-points, bands at 5 k-points, spin-polarised): 21 s on 16 vCPUs (AMD EPYC).", "HSE06 single point (2 atoms, 600 k-points, spin-polarised): 10 s on 16 vCPUs (AMD EPYC).", "Together these used 8.3 vCPU-minutes."]}}